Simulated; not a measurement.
{"subject": "Diffusion of Si along the Σ27 (115)[1-10] symmetric tilt boundary of Cu (fcc)", "series": ["Solutes and the host's own atoms diffusing along the Σ27 (115)[1-10] symmetric tilt boundary of Cu (fcc), in which the moving element changes", "Diffusion of Si along grain boundaries of Cu (fcc), in which the boundary changes", "Diffusion of Si along the Σ27 (115)[1-10] symmetric tilt boundary of metals, in which the host changes"], "method": "Plane-wave PAW r²SCAN, at a cutoff of 450 eV, with no spin–orbit coupling, zero-point energy, tunnelling or entropy. The periodic cell has 216 sites and one defect, 7.6 Å from its images. Its size is fixed, as are the atoms at its second boundary, 12.5 Å away. The perfect crystal's cell has 108 sites, and meshes that are about as dense. A learned potential proposed the defect's forms and the hops between them, some of several atoms at once, within about 4.5 Å of the boundary. An optimiser of ours then relaxed on r²SCAN's forces the forms that might be lowest, and the forms and saddles of the lowest routes, aiming at 0.03 eV/Å, on 3 k-points and with a Gaussian smearing of 0.25 eV. Those runs had no spin. Hops in which atoms pass from site to site in a ring round the cell were left out. Each relaxed hop was traced from end to end, in steps that move no atom by more than about 1 Å, so a short one may have no points but its ends and its top. No frequencies were calculated. Each energy is a single point on 24 k-points, with a search for lower electronic states, extrapolated from a smearing of 0.15 eV. There the program solves a few k-points and interpolates to the rest, and the search's trials take a coarser mesh. The other methods are such single points on r²SCAN's deciding structures, on 24 k-points, scaled to their own volume of Cu: PBEsol (360 eV, lengths × 0.9964) and RPBE (360 eV, lengths × 1.0269). Lengths, charges and moments are r²SCAN's. A route is a chain of hops that carries Si on without end, at least partly along the named direction, and its migration barrier is its highest point over that defect's lowest form. A guest and its vacancy or extra atom travel together, within about half the cell's width, so routes on which they part are left out. Each activation energy counts from the lowest state in its own cell, so where the boundary binds the mover it can have a higher one than the crystal and still carry more. An activation energy adds the cost of forming that defect from the lowest state of Si in the same cell, with the host's atoms taken from or given to the perfect crystal.", "known_errors": "In random cases without a gap, a second search, twice as hard and on another potential, changed the easiest direction's value by 0.03 eV on average (2% of the mean value), and by over 0.1 eV in 4 of 32, and the other direction's by 0.02 eV on average (1% of the mean value), and by over 0.1 eV in 3 of 32. In tests, mostly of metals' grain boundaries, a new search in a cell of about twice the area changed the easiest direction's value by 0.15 eV on average (8% of the mean value), and by over 0.1 eV in 7 of 12, and the other direction's by 0.13 eV on average (6% of the mean value), and by over 0.1 eV in 3 of 11. One ordered boundary or interface at 0 K isn't a real one, which is more disordered and has many routes.", "lab_check": "This sort missed its lab check, of activation energies in metals. Differences between guests in one metal were off by 0.41 eV, or 148% of their measured size. Differences between metals' self-diffusion were off by 0.50 eV, or 54% of their measured size. Most guests' measurements are of the triple product, which includes segregation, and were compared with the route's top over the guest in the perfect crystal. The median of three of our higher-energy boundaries stood for a polycrystal. Each was taken in its easiest direction, though a real polycrystal needs the harder ones too.", "clean_boundary": {"method": "r²SCAN", "crystal": "fcc", "sigma": 27, "disorientation_deg": 31.59, "energy_J_m2": 0.767, "excess_volume_A": 0.1, "work_of_separation_J_m2": 3.08, "roomiest_hole_radius_A": 1.9, "roomiest_hole_radius_in_the_bulk_A": 1.79, "repeat_in_coincidence_cells": 2, "found_by": "A search of 4,129 trials on interatomic potentials, ranked by the learned PET-MAD, varied the grains' slide, the boundary's number of atoms and its repeat, at the crystal's composition. r²SCAN relaxed the lowest candidates, and this is the lowest of those that ended soundly, or the simplest that ties with it. Another form lies within 3% of its energy."}, "doubts": ["Some of these results are doubtful; see the notes after them."], "in_the_perfect_crystal": [{"defect": "Si on a site", "searched": {"PET-MAD": {"starts": 5, "forms": 1}, "r²SCAN": {"forms": 1}}, "forms": [{"form": "A", "Si": {"neighbours_A": {"Cu": [2.52, 2.52, 2.52, 2.52, 2.52, 2.52, 2.52, 2.52, 2.52, 2.52, 2.52, 2.52]}, "next_atom_beyond_those_A": 3.6, "Voronoi_volume_A3": 11.3, "from_the_nearest_Cu_site_A": 0.0, "Bader_charge_e": 0.1}, "over_the_lowest_form_eV": {"r²SCAN": 0.0}}], "lowest_form_over_the_lowest_state_of_Si_here_eV": {"r²SCAN": 0.0, "PBEsol": 0.0, "RPBE": 0.0}}, {"defect": "Si in place of Cu, with one Cu vacancy", "searched": {"PET-MAD": {"starts": 20, "forms": 6, "paths": 10}, "r²SCAN": {"forms": 3, "paths": 2}}, "forms": [{"form": "A", "Si": {"neighbours_A": {"Cu": [2.48, 2.48, 2.48, 2.48, 2.51, 2.52, 2.52, 2.52, 2.52, 2.52, 2.53]}, "next_atom_beyond_those_A": 3.58, "Voronoi_volume_A3": 11.9, "from_the_nearest_Cu_site_A": 0.01, "Bader_charge_e": 0.11}, "emptiest_Cu_site_before_it_was_emptied": {"neighbours_A": {"Cu": [2.53, 2.53, 2.53, 2.53, 2.53, 2.53, 2.53, 2.53, 2.53, 2.53, 2.53, 2.53]}, "next_atom_beyond_those_A": 3.58, "Voronoi_volume_A3": 11.4}, "nearest_atom_to_that_site_now_A": 2.47, "Si_to_that_A": 2.52, "over_the_lowest_form_eV": {"r²SCAN": 0.0}}, {"form": "B", "Si": {"neighbours_A": {"Cu": [2.5, 2.5, 2.5, 2.5, 2.51, 2.51, 2.52, 2.52, 2.53, 2.53, 2.53, 2.53]}, "next_atom_beyond_those_A": 3.6, "Voronoi_volume_A3": 11.3, "from_the_nearest_Cu_site_A": 0.03, "Bader_charge_e": 0.09}, "emptiest_Cu_site_before_it_was_emptied": {"neighbours_A": {"Cu": [2.53, 2.53, 2.53, 2.53, 2.53, 2.53, 2.53, 2.53, 2.53, 2.53, 2.53, 2.53]}, "next_atom_beyond_those_A": 3.58, "Voronoi_volume_A3": 11.4}, "nearest_atom_to_that_site_now_A": 2.49, "Si_to_that_A": 3.54, "over_the_lowest_form_eV": {"r²SCAN": 0.04}}], "lowest_form_over_the_lowest_state_of_Si_here_eV": {"r²SCAN": 1.04, "PBEsol": 1.14, "RPBE": 0.91}, "main_hops": [{"hop": 1, "between_forms": ["A", "A"], "atoms_that_move_A": [["Cu", 2.42]], "Cu_at_the_top": {"neighbours_A": {"Si": [2.29], "Cu": [2.33, 2.35, 2.36, 2.67, 2.67, 2.76, 2.76]}, "next_atom_beyond_those_A": 3.26, "Voronoi_volume_A3": 14.3, "Bader_charge_e": 0.02}, "top_over_its_two_ends_eV": {"r²SCAN": [0.69, 0.69]}, "top_over_the_lowest_form_eV": {"r²SCAN": 0.69}}, {"hop": 2, "between_forms": ["A", "A"], "atoms_that_move_A": [["Si", 2.52]], "Si_at_the_top": {"neighbours_A": {"Cu": [2.28, 2.29, 2.29, 2.29, 2.72, 2.72, 2.72, 2.73]}, "next_atom_beyond_those_A": 3.33, "Voronoi_volume_A3": 14.1, "Bader_charge_e": 0.31}, "top_over_its_two_ends_eV": {"r²SCAN": [0.77, 0.77]}, "top_over_the_lowest_form_eV": {"r²SCAN": 0.77}}], "lowest_route_in_any_direction": {"hops_in_a_repeat": 4, "repeat_A": 2.53, "highest_hop": 2, "migration_barrier_eV": {"r²SCAN": 0.77, "PBEsol": 0.73, "RPBE": 0.65}}}, {"defect": "Si as an interstitial, or on a site beside an interstitial Cu atom", "not_calculated": "The learned potential put this defect's forms, and any routes that it found, over 1 eV above another's."}], "at_the_boundary": [{"defect": "Si on a site", "searched": {"PET-MAD": {"starts": 29, "forms": 13}, "r²SCAN": {"forms": 11}}, "forms": [{"form": "A", "Si": {"height_A": 0.96, "neighbours_A": {"Cu": [2.39, 2.39, 2.44, 2.44, 2.47, 2.48, 2.53, 2.53, 2.59, 2.59, 2.71, 2.71]}, "next_atom_beyond_those_A": 3.29, "Voronoi_volume_A3": 11.2, "from_the_nearest_Cu_site_A": 0.03, "Bader_charge_e": 0.12}, "over_the_lowest_form_eV": {"r²SCAN": 0.0}}, {"form": "B", "Si": {"height_A": 1.38, "neighbours_A": {"Cu": [2.45, 2.45, 2.46, 2.46, 2.47, 2.47, 2.47, 2.47, 2.48, 2.53, 2.54]}, "next_atom_beyond_those_A": 3.39, "Voronoi_volume_A3": 11.3, "from_the_nearest_Cu_site_A": 0.03, "Bader_charge_e": 0.16}, "over_the_lowest_form_eV": {"r²SCAN": 0.04}}, {"form": "C", "Si": {"height_A": 0.28, "neighbours_A": {"Cu": [2.43, 2.43, 2.47, 2.47, 2.49, 2.5, 2.53, 2.53, 2.53, 2.53, 2.64, 2.89]}, "next_atom_beyond_those_A": 3.29, "Voronoi_volume_A3": 11.4, "from_the_nearest_Cu_site_A": 0.03, "Bader_charge_e": 0.11}, "over_the_lowest_form_eV": {"r²SCAN": 0.07}}], "lowest_form_over_the_lowest_state_of_Si_here_eV": {"r²SCAN": 0.0, "PBEsol": 0.0, "RPBE": 0.0}}, {"defect": "Si in place of Cu, with one Cu vacancy", "searched": {"PET-MAD": {"starts": 292, "forms": 261, "paths": 270}, "r²SCAN": {"forms": 28, "paths": 17, "further_tops_looked_at": 12}}, "forms": [{"form": "A", "Si": {"height_A": 2.31, "neighbours_A": {"Cu": [2.39, 2.41, 2.41, 2.42, 2.44, 2.46, 2.49, 2.49, 2.5, 2.55, 2.68]}, "next_atom_beyond_those_A": 3.57, "Voronoi_volume_A3": 11.4, "from_the_nearest_Cu_site_A": 0.03, "Bader_charge_e": 0.15}, "emptiest_Cu_site_before_it_was_emptied": {"height_A": 3.82, "neighbours_A": {"Cu": [2.41, 2.45, 2.46, 2.46, 2.47, 2.47, 2.47, 2.49, 2.49, 2.53, 2.53]}, "next_atom_beyond_those_A": 3.49, "Voronoi_volume_A3": 11.2}, "nearest_atom_to_that_site_now_A": 2.31, "Si_to_that_A": 2.44, "over_the_lowest_form_eV": {"r²SCAN": 0.0}}, {"form": "B", "Si": {"height_A": 0.98, "neighbours_A": {"Cu": [2.38, 2.4, 2.4, 2.41, 2.44, 2.5, 2.52, 2.54, 2.57, 2.71, 2.73]}, "next_atom_beyond_those_A": 3.27, "Voronoi_volume_A3": 11.8, "from_the_nearest_Cu_site_A": 0.03, "Bader_charge_e": 0.14}, "emptiest_Cu_site_before_it_was_emptied": {"height_A": 3.09, "neighbours_A": {"Cu": [2.41, 2.48, 2.48, 2.48, 2.49, 2.49, 2.49, 2.52, 2.52, 2.53, 2.53]}, "next_atom_beyond_those_A": 3.35, "Voronoi_volume_A3": 11.5}, "nearest_atom_to_that_site_now_A": 2.29, "Si_to_that_A": 2.48, "over_the_lowest_form_eV": {"r²SCAN": 0.02}}, {"form": "C", "Si": {"height_A": 3.09, "neighbours_A": {"Cu": [2.37, 2.43, 2.45, 2.46, 2.46, 2.47, 2.49, 2.5, 2.52, 2.52, 2.55]}, "next_atom_beyond_those_A": 3.37, "Voronoi_volume_A3": 11.2, "from_the_nearest_Cu_site_A": 0.02, "Bader_charge_e": 0.16}, "emptiest_Cu_site_before_it_was_emptied": {"height_A": 3.82, "neighbours_A": {"Cu": [2.41, 2.45, 2.46, 2.46, 2.47, 2.47, 2.47, 2.49, 2.49, 2.53, 2.53]}, "next_atom_beyond_those_A": 3.49, "Voronoi_volume_A3": 11.2}, "nearest_atom_to_that_site_now_A": 2.3, "Si_to_that_A": 3.48, "over_the_lowest_form_eV": {"r²SCAN": 0.05}}, {"form": "D", "Si": {"height_A": 0.86, "neighbours_A": {"Cu": [2.33, 2.35, 2.38, 2.38, 2.44, 2.47, 2.48, 2.49, 2.5, 2.53]}, "next_atom_beyond_those_A": 3.2, "Voronoi_volume_A3": 11.1, "from_the_nearest_Cu_site_A": 0.18, "Bader_charge_e": 0.17}, "emptiest_Cu_site_before_it_was_emptied": {"height_A": 0.72, "neighbours_A": {"Cu": [2.41, 2.41, 2.43, 2.43, 2.53, 2.53, 2.53, 2.53, 2.56, 2.56, 2.57, 2.86]}, "next_atom_beyond_those_A": 3.36, "Voronoi_volume_A3": 11.3}, "nearest_atom_to_that_site_now_A": 2.24, "Si_to_that_A": 2.57, "over_the_lowest_form_eV": {"r²SCAN": 0.06}}, {"form": "E", "Si": {"height_A": 3.09, "neighbours_A": {"Cu": [2.37, 2.41, 2.43, 2.44, 2.45, 2.47, 2.47, 2.47, 2.5, 2.55]}, "next_atom_beyond_those_A": 3.37, "Voronoi_volume_A3": 11.9, "from_the_nearest_Cu_site_A": 0.02, "Bader_charge_e": 0.19}, "emptiest_Cu_site_before_it_was_emptied": {"height_A": 3.09, "neighbours_A": {"Cu": [2.41, 2.48, 2.48, 2.48, 2.49, 2.49, 2.49, 2.52, 2.52, 2.53, 2.53]}, "next_atom_beyond_those_A": 3.35, "Voronoi_volume_A3": 11.5}, "nearest_atom_to_that_site_now_A": 2.3, "Si_to_that_A": 2.55, "over_the_lowest_form_eV": {"r²SCAN": 0.09}}, {"form": "F", "Si": {"height_A": 2.28, "neighbours_A": {"Cu": [2.35, 2.43, 2.45, 2.45, 2.46, 2.46, 2.47, 2.49, 2.51, 2.57, 2.57]}, "next_atom_beyond_those_A": 3.59, "Voronoi_volume_A3": 11.5, "from_the_nearest_Cu_site_A": 0.04, "Bader_charge_e": 0.16}, "emptiest_Cu_site_before_it_was_emptied": {"height_A": 0.72, "neighbours_A": {"Cu": [2.41, 2.41, 2.43, 2.43, 2.53, 2.53, 2.53, 2.53, 2.56, 2.56, 2.57, 2.86]}, "next_atom_beyond_those_A": 3.36, "Voronoi_volume_A3": 11.3}, "nearest_atom_to_that_site_now_A": 2.29, "Si_to_that_A": 2.4, "over_the_lowest_form_eV": {"r²SCAN": 0.11}}, {"form": "G", "Si": {"height_A": 0.84, "neighbours_A": {"Cu": [2.34, 2.39, 2.43, 2.43, 2.47, 2.49, 2.5, 2.52, 2.53, 2.58]}, "next_atom_beyond_those_A": 3.13, "Voronoi_volume_A3": 11.9, "from_the_nearest_Cu_site_A": 0.13, "Bader_charge_e": 0.16}, "emptiest_Cu_site_before_it_was_emptied": {"height_A": 2.29, "neighbours_A": {"Cu": [2.43, 2.43, 2.46, 2.46, 2.48, 2.48, 2.51, 2.51, 2.52, 2.53, 2.53, 2.64]}, "next_atom_beyond_those_A": 3.57, "Voronoi_volume_A3": 11.0}, "nearest_atom_to_that_site_now_A": 2.26, "Si_to_that_A": 2.33, "over_the_lowest_form_eV": {"r²SCAN": 0.12}}], "lowest_form_over_the_lowest_state_of_Si_here_eV": {"r²SCAN": 0.77, "PBEsol": 0.87, "RPBE": 0.66}, "main_hops": [{"hop": 1, "between_forms": ["E", "E"], "atoms_that_move_A": [["Si", 2.57]], "Si_at_the_top": {"height_A": 2.95, "neighbours_A": {"Cu": [2.25, 2.33, 2.34, 2.42, 2.46, 2.57, 2.63, 2.67]}, "next_atom_beyond_those_A": 2.87, "Voronoi_volume_A3": 13.3, "Bader_charge_e": 0.27}, "top_over_its_two_ends_eV": {"r²SCAN": [0.34, 0.34]}, "top_over_the_lowest_form_eV": {"r²SCAN": 0.43}}, {"hop": 2, "between_forms": ["E", "C"], "atoms_that_move_A": [["Cu", 2.19]], "Cu_at_the_top": {"height_A": 3.3, "neighbours_A": {"Cu": [2.28, 2.38, 2.41, 2.65, 2.69, 2.83, 2.84], "Si": [2.88]}, "next_atom_beyond_those_A": 2.91, "Voronoi_volume_A3": 14.5, "Bader_charge_e": 0.16}, "top_over_its_two_ends_eV": {"r²SCAN": [0.44, 0.48]}, "top_over_the_lowest_form_eV": {"r²SCAN": 0.53}}, {"hop": 3, "between_forms": ["one that isn't listed", "C"], "atoms_that_move_A": [["Cu", 2.51]], "Cu_at_the_top": {"height_A": 3.63, "neighbours_A": {"Cu": [2.27, 2.31, 2.38, 2.47, 2.51, 2.56, 2.69, 2.8], "Si": [2.54]}, "next_atom_beyond_those_A": 3.15, "Voronoi_volume_A3": 13.3, "Bader_charge_e": 0.05}, "top_over_the_lowest_form_eV": {"r²SCAN": 0.54}}, {"hop": 4, "between_forms": ["one that isn't listed", "one that isn't listed"], "atoms_that_move_A": [["Cu", 2.35]], "Cu_at_the_top": {"height_A": 0.78, "neighbours_A": {"Cu": [2.35, 2.39, 2.44, 2.53, 2.67, 2.92, 2.93, 2.94], "Si": [2.37]}, "next_atom_beyond_those_A": 3.05, "Voronoi_volume_A3": 14.6, "Bader_charge_e": 0.04}, "top_over_the_lowest_form_eV": {"r²SCAN": 0.75}}, {"hop": 5, "between_forms": ["one that isn't listed", "one that isn't listed"], "atoms_that_move_A": [["Si", 2.43]], "Si_at_the_top": {"height_A": 1.77, "neighbours_A": {"Cu": [2.28, 2.3, 2.3, 2.3, 2.48, 2.6, 2.71]}, "next_atom_beyond_those_A": 3.03, "Voronoi_volume_A3": 13.6, "Bader_charge_e": 0.31}, "top_over_the_lowest_form_eV": {"r²SCAN": 0.79}}, {"hop": 6, "between_forms": ["F", "G"], "atoms_that_move_A": [["Si", 2.3]], "Si_at_the_top": {"height_A": 1.57, "neighbours_A": {"Cu": [2.21, 2.27, 2.35, 2.37, 2.49, 2.68, 2.71, 2.77]}, "next_atom_beyond_those_A": 3.06, "Voronoi_volume_A3": 13.4, "Bader_charge_e": 0.32}, "top_over_its_two_ends_eV": {"r²SCAN": [0.7, 0.69]}, "top_over_the_lowest_form_eV": {"r²SCAN": 0.81}}], "lowest_route_along_[1-10]": {"hops_in_a_repeat": 5, "repeat_A": {"[1-10]": 2.53, "[55-2]": 0.0}, "highest_hop": 3, "migration_barrier_eV": {"r²SCAN": 0.54, "PBEsol": 0.53, "RPBE": 0.48}}, "lowest_route_along_[55-2]": {"hops_in_a_repeat": 28, "repeat_A": {"[1-10]": 0.0, "[55-2]": 13.14}, "highest_hop": 6, "migration_barrier_eV": {"r²SCAN": 0.81, "PBEsol": 0.74, "RPBE": 0.69}}}, {"defect": "Si as an interstitial, or on a site beside an interstitial Cu atom", "searched": {"PET-MAD": {"starts": 185, "forms": 41, "paths": 414}, "r²SCAN": {"forms": 6, "paths": 8, "further_tops_looked_at": 4}}, "forms": [{"form": "A", "Si": {"height_A": 0.19, "neighbours_A": {"Cu": [2.2, 2.22, 2.22, 2.31, 2.32, 2.33, 2.34, 2.59, 2.59]}, "next_atom_beyond_those_A": 3.14, "Voronoi_volume_A3": 10.2, "from_the_nearest_Cu_site_A": 1.42, "Bader_charge_e": 0.38}, "host_atoms_well_off_their_sites": 3, "over_the_lowest_form_eV": {"r²SCAN": 0.0}}, {"form": "B", "Si": {"height_A": 1.23, "neighbours_A": {"Cu": [2.38, 2.4, 2.41, 2.41, 2.48, 2.48, 2.51, 2.59, 2.59, 2.61, 2.65]}, "next_atom_beyond_those_A": 3.37, "Voronoi_volume_A3": 11.6, "from_the_nearest_Cu_site_A": 0.58, "Bader_charge_e": 0.13}, "Cu_atom_farthest_off_a_site": {"height_A": 0.17, "neighbours_A": {"Cu": [2.21, 2.26, 2.3, 2.3, 2.33, 2.4, 2.46, 2.6, 2.63, 2.78]}, "next_atom_beyond_those_A": 3.45, "Voronoi_volume_A3": 10.7, "from_the_nearest_Cu_site_A": 1.36}, "Si_to_that_A": 3.5, "host_atoms_well_off_their_sites": 3, "over_the_lowest_form_eV": {"r²SCAN": 0.3}}, {"form": "C", "Si": {"height_A": 2.33, "neighbours_A": {"Cu": [2.29, 2.35, 2.42, 2.44, 2.45, 2.46, 2.47, 2.5, 2.68, 2.69, 2.75]}, "next_atom_beyond_those_A": 2.96, "Voronoi_volume_A3": 11.2, "from_the_nearest_Cu_site_A": 0.57, "Bader_charge_e": 0.18}, "Cu_atom_farthest_off_a_site": {"height_A": 0.12, "neighbours_A": {"Cu": [2.24, 2.24, 2.28, 2.31, 2.34, 2.35, 2.4, 2.61, 2.66]}, "next_atom_beyond_those_A": 2.92, "Voronoi_volume_A3": 10.6, "from_the_nearest_Cu_site_A": 1.37}, "Si_to_that_A": 4.37, "host_atoms_well_off_their_sites": 3, "over_the_lowest_form_eV": {"r²SCAN": 0.36}}, {"form": "D", "Si": {"height_A": 2.05, "neighbours_A": {"Cu": [2.46, 2.48, 2.5, 2.52, 2.53, 2.54, 2.55, 2.59, 2.63, 2.64, 2.64, 2.72, 3.06]}, "next_atom_beyond_those_A": 3.57, "Voronoi_volume_A3": 11.9, "from_the_nearest_Cu_site_A": 0.05, "Bader_charge_e": 0.08}, "Cu_atom_farthest_off_a_site": {"height_A": 0.16, "neighbours_A": {"Cu": [2.23, 2.23, 2.28, 2.32, 2.34, 2.37, 2.42, 2.61, 2.67, 2.88]}, "next_atom_beyond_those_A": 3.24, "Voronoi_volume_A3": 10.6, "from_the_nearest_Cu_site_A": 1.39}, "Si_to_that_A": 4.39, "host_atoms_well_off_their_sites": 3, "over_the_lowest_form_eV": {"r²SCAN": 0.55}}], "lowest_form_over_the_lowest_state_of_Si_here_eV": {"r²SCAN": 1.12, "PBEsol": 1.21, "RPBE": 0.9}, "main_hops": [{"hop": 1, "between_forms": ["A", "A"], "atoms_that_move_A": [["Si", 2.53]], "Si_at_the_top": {"height_A": 0.48, "neighbours_A": {"Cu": [2.12, 2.18, 2.33, 2.33, 2.34, 2.54, 2.54]}, "next_atom_beyond_those_A": 2.79, "Voronoi_volume_A3": 11.1, "Bader_charge_e": 0.46}, "top_over_its_two_ends_eV": {"r²SCAN": [0.56, 0.56]}, "top_over_the_lowest_form_eV": {"r²SCAN": 0.56}}, {"hop": 2, "between_forms": ["A", "B"], "atoms_that_move_A": [["Cu", 2.44], ["Si", 1.96], ["Cu", 1.9]], "Si_at_the_top": {"height_A": 0.63, "neighbours_A": {"Cu": [2.29, 2.33, 2.38, 2.38, 2.47, 2.48, 2.49, 2.6, 2.63, 2.69, 2.71, 2.82]}, "next_atom_beyond_those_A": 3.36, "Voronoi_volume_A3": 11.1, "Bader_charge_e": 0.2}, "top_over_its_two_ends_eV": {"r²SCAN": [1.02, 0.71]}, "top_over_the_lowest_form_eV": {"r²SCAN": 1.02}}, {"hop": 3, "between_forms": ["C", "D"], "atoms_that_move_A": [["Cu", 2.26], ["Cu", 1.94], ["Cu", 1.59], ["Cu", 1.35], ["Cu", 0.9]], "Cu_at_the_top": {"height_A": 2.04, "neighbours_A": {"Cu": [2.16, 2.24, 2.27, 2.33, 2.36, 2.51, 2.57, 2.6, 2.77]}, "next_atom_beyond_those_A": 3.24, "Voronoi_volume_A3": 11.0, "Bader_charge_e": -0.09}, "top_over_its_two_ends_eV": {"r²SCAN": [0.69, 0.5]}, "top_over_the_lowest_form_eV": {"r²SCAN": 1.05}}], "lowest_route_along_[1-10]": {"hops_in_a_repeat": 1, "repeat_A": {"[1-10]": 2.53, "[55-2]": 0.0}, "highest_hop": 1, "migration_barrier_eV": {"r²SCAN": 0.56, "PBEsol": 0.52, "RPBE": 0.5}}, "lowest_route_along_[55-2]": {"hops_in_a_repeat": 12, "repeat_A": {"[1-10]": 0.0, "[55-2]": 13.14}, "highest_hop": 3, "migration_barrier_eV": {"r²SCAN": 1.05, "PBEsol": 1.02, "RPBE": 1.0}}}], "result": {"in the perfect crystal": {"carried_in_r²SCAN_by": "Si in place of Cu, with one Cu vacancy", "activation_energy_eV": {"r²SCAN": 1.82, "PBEsol": 1.87, "RPBE": 1.56}}, "along [1-10]": {"carried_in_r²SCAN_by": "Si in place of Cu, with one Cu vacancy", "activation_energy_eV": {"r²SCAN": 1.31, "PBEsol": 1.4, "RPBE": 1.13}}, "along [55-2]": {"carried_in_r²SCAN_by": "Si in place of Cu, with one Cu vacancy", "activation_energy_eV": {"r²SCAN": 1.58, "PBEsol": 1.61, "RPBE": 1.35}}, "segregation_energy_eV_negative_if_bound": {"r²SCAN": -0.13, "PBEsol": -0.12, "RPBE": -0.1}, "easiest_top_over_the_lowest_state_in_the_perfect_crystal_eV": {"r²SCAN": 1.18, "PBEsol": 1.27, "RPBE": 1.03}, "easiest_direction_less_the_perfect_crystal_eV": {"r²SCAN": -0.51, "PBEsol": -0.47, "RPBE": -0.43}, "agreement": "The methods agree on the sign. In r²SCAN, PBEsol and RPBE the activation energy is lower along the boundary. They span 0.08 eV, or 16% of the largest.", "with_the_segregation_energy_counted": {"about": "That difference plus the segregation energy is the change in the activation energy of the flux of Si, while it's dilute and in equilibrium with the perfect crystal. A strongly bound one soon fills its sites, and then gains less.", "easiest_direction_less_the_perfect_crystal_eV": {"r²SCAN": -0.64, "PBEsol": -0.59, "RPBE": -0.53}, "agreement": "The methods agree on the sign. In r²SCAN, PBEsol and RPBE that flux has a lower activation energy along the boundary. They span 0.11 eV, or 17% of the largest."}, "log10_rates": {"about": "The common logarithm of (kT/h) exp(−E/kT), per second, with that activation energy as E. The prefactor is assumed, and entropies and correlation are left out, so it may be off by a few powers of ten.", "at_100_C": {"easiest direction": {"r²SCAN": -4.8, "PBEsol": -6.0, "RPBE": -2.4, "spread": 3.6}, "perfect crystal": {"r²SCAN": -11.7, "PBEsol": -12.4, "RPBE": -8.2, "spread": 4.2}}, "at_400_C": {"easiest direction": {"r²SCAN": 3.3, "PBEsol": 2.7, "RPBE": 4.7, "spread": 2.0}, "perfect crystal": {"r²SCAN": -0.5, "PBEsol": -0.9, "RPBE": 1.5, "spread": 2.4}}}}, "structures": {"of": "Si in place of Cu, with one Cu vacancy, at the boundary, relaxed in r²SCAN", "cell_A": [[7.5851, 0.0, 0.0], [0.0, 13.1378, 0.0], [0.0, 0.0, 24.9664]], "boundary_at_z_A": 12.48, "symbols": "Cu Cu Cu Cu Cu Cu Cu Cu Cu Cu Cu Cu Cu Cu Cu Cu Cu Cu Cu Cu Cu Cu Cu Cu Cu Cu Cu Cu Cu Cu Cu Cu Cu Cu Cu Cu Cu Cu Cu Cu Cu Cu Cu Cu Cu Cu Cu Cu Cu Cu Cu Cu Cu Cu Cu Cu Cu Cu Cu Cu Cu Cu Cu Cu Cu Cu Cu Cu Cu Cu Cu Cu Cu Cu Cu Cu Cu Cu Cu Cu Cu Cu Cu Cu Cu Cu Cu Cu Cu Cu Cu Cu Cu Cu Cu Cu Cu Cu Cu Cu Cu Cu Cu Cu Cu Cu Cu Cu Cu Cu Cu Cu Cu Cu Cu Cu Cu Cu Cu Cu Cu Cu Cu Cu Cu Cu Cu Cu Cu Cu Cu Cu Cu Cu Cu Cu Cu Cu Cu Cu Cu Cu Cu Cu Cu Cu Cu Cu Cu Cu Cu Cu Cu Cu Cu Cu Cu Cu Cu Cu Cu Cu Cu Cu Cu Cu Cu Cu Cu Cu Cu Cu Cu Cu Cu Cu Cu Cu Cu Cu Cu Cu Cu Cu Cu Cu Cu Cu Cu Cu Cu Cu Cu Cu Cu Cu Cu Cu Cu Cu Cu Cu Cu Cu Cu Cu Cu Cu Cu Cu Cu Cu Cu Cu Si", "lowest_form_A": [[0.0, 7.56, 0.28], [1.26, 2.94, 0.72], [0.0, 10.71, 0.96], [1.26, 5.5, 1.0], [1.26, 12.79, 1.4], [1.26, 6.22, 23.57], [1.26, 12.07, 23.96], [0.0, 4.14, 24.01], [1.26, 9.51, 24.25], [0.0, 0.99, 24.68], [2.53, 7.56, 0.28], [3.79, 2.94, 0.72], [2.53, 10.71, 0.96], [3.79, 5.5, 1.0], [3.79, 12.79, 1.4], [3.79, 6.22, 23.57], [3.79, 12.07, 23.96], [2.53, 4.14, 24.01], [3.79, 9.51, 24.25], [2.53, 0.99, 24.68], [5.06, 7.56, 0.28], [6.32, 2.94, 0.72], [5.06, 10.71, 0.96], [6.32, 5.5, 1.0], [6.32, 12.79, 1.4], [6.32, 6.22, 23.57], [6.32, 12.07, 23.96], [5.06, 4.14, 24.01], [6.32, 9.51, 24.25], [5.06, 0.99, 24.68], [1.26, 8.72, 2.03], [0.0, 1.59, 2.29], [-0.0, 4.09, 2.64], [-0.0, 6.68, 3.01], [1.27, 10.97, 3.09], [1.27, 0.13, 3.82], [0.0, 9.14, 4.17], [1.26, 2.54, 4.24], [1.26, 4.98, 4.61], [0.0, 11.62, 5.17], [1.26, 7.33, 5.24], [-0.0, 0.9, 5.82], [1.26, 9.84, 6.24], [-0.01, 3.29, 6.25], [0.01, 5.69, 6.67], [1.26, 12.38, 7.26], [0.01, 8.06, 7.32], [1.25, 1.62, 7.88], [1.23, 4.13, 8.25], [-0.0, 10.55, 8.31], [1.25, 8.65, 9.36], [-0.01, 13.04, 9.48], [-0.01, 2.51, 9.84], [1.25, 10.96, 10.44], [1.22, 6.88, 11.02], [1.25, 1.09, 11.47], [-0.02, 8.97, 11.51], [1.24, 3.66, 11.74], [-0.01, 12.16, 12.18], [-0.02, 5.59, 12.78], [1.24, 10.2, 13.18], [-0.02, 2.45, 13.42], [1.25, 7.65, 13.46], [1.25, 0.37, 13.86], [1.25, 4.43, 14.52], [-0.02, 11.56, 14.75], [-0.02, 9.06, 15.1], [-0.01, 6.47, 15.48], [1.25, 2.17, 15.56], [1.25, 13.02, 16.29], [-0.01, 4.0, 16.65], [1.25, 10.61, 16.71], [1.25, 8.17, 17.08], [-0.02, 1.52, 17.64], [1.26, 5.81, 17.71], [-0.01, 12.24, 18.29], [1.25, 3.29, 18.72], [-0.01, 9.86, 18.72], [-0.0, 7.47, 19.14], [1.25, 0.77, 19.72], [-0.0, 5.06, 19.8], [1.26, 11.55, 20.36], [1.26, 9.11, 20.72], [-0.0, 2.57, 20.79], [1.27, 6.7, 21.14], [1.26, 4.41, 21.88], [-0.0, 0.11, 21.96], [-0.0, 10.66, 22.33], [0.0, 8.16, 22.67], [1.26, 2.15, 22.93], [3.79, 8.72, 2.03], [2.53, 1.59, 2.29], [2.53, 4.09, 2.64], [2.53, 6.68, 3.01], [3.8, 10.97, 3.09], [3.79, 0.12, 3.82], [2.53, 9.14, 4.17], [3.78, 2.54, 4.25], [3.79, 4.97, 4.62], [2.53, 11.62, 5.18], [3.79, 7.33, 5.25], [2.52, 0.9, 5.82], [3.79, 9.83, 6.25], [2.5, 3.3, 6.26], [2.5, 5.68, 6.7], [3.78, 12.36, 7.26], [2.51, 8.05, 7.33], [3.78, 1.59, 7.88], [3.76, 4.04, 8.24], [2.51, 10.54, 8.31], [3.76, 6.45, 8.66], [3.77, 8.73, 9.39], [2.51, 13.03, 9.48], [2.52, 2.49, 9.83], [2.48, 5.01, 10.14], [3.78, 10.98, 10.45], [3.76, 6.91, 11.08], [3.77, 1.09, 11.47], [2.5, 8.96, 11.51], [3.76, 3.65, 11.74], [2.51, 12.16, 12.18], [2.51, 5.6, 12.77], [3.77, 10.2, 13.17], [2.5, 2.45, 13.42], [3.78, 7.65, 13.48], [3.77, 0.37, 13.86], [3.77, 4.43, 14.52], [2.51, 11.56, 14.75], [2.51, 9.06, 15.1], [2.51, 6.48, 15.48], [3.77, 2.17, 15.55], [3.77, 13.02, 16.29], [2.51, 4.0, 16.66], [3.78, 10.61, 16.71], [3.78, 8.17, 17.07], [2.51, 1.52, 17.64], [3.78, 5.81, 17.71], [2.52, 12.24, 18.29], [3.78, 3.29, 18.72], [2.52, 9.86, 18.72], [2.52, 7.47, 19.14], [3.78, 0.77, 19.72], [2.52, 5.06, 19.8], [3.79, 11.55, 20.36], [3.79, 9.11, 20.72], [2.52, 2.57, 20.79], [3.8, 6.7, 21.14], [3.79, 4.41, 21.88], [2.52, 0.11, 21.96], [2.53, 10.66, 22.33], [2.53, 8.16, 22.67], [3.79, 2.15, 22.93], [6.32, 8.72, 2.03], [5.06, 1.59, 2.29], [5.05, 4.09, 2.64], [5.06, 6.68, 3.01], [6.32, 10.97, 3.09], [6.32, 0.12, 3.82], [5.06, 9.13, 4.18], [6.32, 2.53, 4.24], [6.31, 4.97, 4.61], [5.06, 11.61, 5.17], [6.32, 7.33, 5.24], [5.05, 0.89, 5.82], [6.32, 9.84, 6.25], [5.05, 3.28, 6.25], [5.06, 5.67, 6.69], [6.32, 12.36, 7.26], [5.06, 8.06, 7.34], [6.31, 1.59, 7.88], [6.31, 4.04, 8.25], [5.04, 10.56, 8.32], [6.4, 6.44, 8.67], [6.31, 8.73, 9.39], [5.04, 13.03, 9.48], [5.03, 2.48, 9.84], [5.02, 4.99, 10.17], [6.31, 10.99, 10.45], [6.31, 6.9, 11.08], [6.31, 1.09, 11.47], [5.04, 8.98, 11.52], [6.31, 3.66, 11.73], [5.04, 12.16, 12.19], [5.03, 5.59, 12.78], [6.3, 10.2, 13.18], [5.04, 2.45, 13.41], [6.3, 7.65, 13.48], [6.3, 0.37, 13.86], [6.3, 4.43, 14.52], [5.04, 11.56, 14.75], [5.04, 9.07, 15.1], [5.04, 6.47, 15.48], [6.3, 2.17, 15.56], [6.3, 13.02, 16.29], [5.04, 4.0, 16.65], [6.31, 10.61, 16.71], [6.31, 8.17, 17.07], [5.04, 1.52, 17.64], [6.31, 5.81, 17.71], [5.04, 12.24, 18.29], [6.31, 3.29, 18.72], [5.05, 9.86, 18.71], [5.05, 7.47, 19.14], [6.31, 0.77, 19.72], [5.05, 5.06, 19.79], [6.32, 11.55, 20.36], [6.32, 9.11, 20.72], [5.05, 2.57, 20.79], [6.32, 6.7, 21.14], [6.32, 4.41, 21.88], [5.05, 0.11, 21.96], [5.06, 10.66, 22.33], [5.06, 8.16, 22.67], [6.32, 2.15, 22.93], [-0.01, 5.0, 10.17]], "top_of_the_easiest_route_A": [[0.0, 7.56, 0.28], [1.26, 2.94, 0.72], [0.0, 10.71, 0.96], [1.26, 5.5, 1.0], [1.26, 12.79, 1.4], [1.26, 6.22, 23.57], [1.26, 12.07, 23.96], [0.0, 4.14, 24.01], [1.26, 9.51, 24.25], [0.0, 0.99, 24.68], [2.53, 7.56, 0.28], [3.79, 2.94, 0.72], [2.53, 10.71, 0.96], [3.79, 5.5, 1.0], [3.79, 12.79, 1.4], [3.79, 6.22, 23.57], [3.79, 12.07, 23.96], [2.53, 4.14, 24.01], [3.79, 9.51, 24.25], [2.53, 0.99, 24.68], [5.06, 7.56, 0.28], [6.32, 2.94, 0.72], [5.06, 10.71, 0.96], [6.32, 5.5, 1.0], [6.32, 12.79, 1.4], [6.32, 6.22, 23.57], [6.32, 12.07, 23.96], [5.06, 4.14, 24.01], [6.32, 9.51, 24.25], [5.06, 0.99, 24.68], [1.26, 8.72, 2.03], [0.0, 1.6, 2.29], [-0.01, 4.09, 2.64], [-0.01, 6.68, 3.0], [1.27, 10.98, 3.1], [1.27, 0.14, 3.83], [-0.01, 9.14, 4.15], [1.26, 2.55, 4.25], [1.24, 4.98, 4.6], [-0.01, 11.65, 5.17], [1.23, 7.34, 5.21], [-0.0, 0.92, 5.83], [1.24, 9.88, 6.18], [-0.0, 3.31, 6.27], [-0.03, 5.69, 6.72], [1.27, 12.4, 7.26], [0.03, 8.05, 7.36], [1.25, 1.65, 7.88], [1.26, 4.17, 8.27], [0.02, 10.54, 8.3], [-0.0, 13.02, 9.48], [-0.01, 2.5, 9.85], [-0.04, 4.99, 10.19], [1.26, 10.94, 10.42], [1.25, 6.9, 10.98], [1.25, 1.05, 11.47], [0.0, 8.96, 11.48], [1.19, 3.58, 11.82], [-0.0, 12.13, 12.17], [-0.01, 5.59, 12.74], [1.25, 10.17, 13.17], [-0.04, 2.39, 13.46], [1.25, 7.63, 13.46], [1.25, 0.32, 13.87], [1.24, 4.4, 14.51], [-0.02, 11.52, 14.76], [-0.01, 9.04, 15.1], [-0.01, 6.45, 15.47], [1.24, 2.14, 15.58], [1.24, 12.99, 16.29], [-0.01, 3.98, 16.65], [1.25, 10.58, 16.71], [1.26, 8.15, 17.07], [-0.02, 1.49, 17.65], [1.26, 5.79, 17.71], [-0.01, 12.22, 18.29], [1.25, 3.27, 18.72], [-0.01, 9.84, 18.72], [-0.0, 7.46, 19.14], [1.25, 0.75, 19.73], [-0.0, 5.04, 19.79], [1.26, 11.53, 20.36], [1.26, 9.1, 20.72], [-0.0, 2.56, 20.79], [1.27, 6.69, 21.14], [1.27, 4.4, 21.88], [-0.0, 0.1, 21.96], [-0.0, 10.65, 22.33], [0.0, 8.15, 22.68], [1.26, 2.14, 22.93], [3.79, 8.72, 2.03], [2.53, 1.59, 2.29], [2.52, 4.09, 2.64], [2.52, 6.68, 3.0], [3.8, 10.98, 3.1], [3.8, 0.14, 3.83], [2.53, 9.14, 4.17], [3.79, 2.55, 4.25], [3.78, 4.98, 4.6], [2.54, 11.65, 5.18], [3.79, 7.34, 5.21], [2.53, 0.93, 5.83], [3.82, 9.89, 6.21], [2.51, 3.32, 6.27], [2.49, 5.72, 6.62], [3.8, 12.39, 7.26], [2.52, 8.16, 7.2], [3.78, 1.65, 7.88], [3.74, 4.17, 8.27], [2.54, 10.54, 8.29], [2.61, 6.55, 8.85], [3.82, 8.66, 9.35], [2.52, 13.02, 9.47], [2.51, 2.46, 9.85], [2.48, 4.84, 10.34], [3.8, 10.96, 10.43], [3.77, 6.87, 11.06], [3.78, 1.05, 11.47], [2.52, 8.96, 11.47], [3.79, 3.58, 11.82], [2.52, 12.13, 12.17], [2.5, 5.58, 12.77], [3.77, 10.17, 13.16], [2.5, 2.39, 13.46], [3.78, 7.64, 13.46], [3.77, 0.32, 13.87], [3.77, 4.4, 14.51], [2.51, 11.52, 14.76], [2.52, 9.04, 15.1], [2.52, 6.45, 15.47], [3.77, 2.14, 15.58], [3.77, 12.98, 16.29], [2.51, 3.98, 16.65], [3.78, 10.58, 16.71], [3.78, 8.15, 17.07], [2.51, 1.49, 17.64], [3.79, 5.79, 17.71], [2.52, 12.22, 18.29], [3.78, 3.27, 18.72], [2.52, 9.84, 18.72], [2.53, 7.46, 19.14], [3.78, 0.75, 19.73], [2.53, 5.04, 19.79], [3.79, 11.53, 20.36], [3.79, 9.1, 20.72], [2.52, 2.56, 20.79], [3.8, 6.69, 21.14], [3.79, 4.4, 21.88], [2.52, 0.1, 21.96], [2.53, 10.65, 22.33], [2.53, 8.15, 22.68], [3.79, 2.14, 22.93], [6.32, 8.72, 2.02], [5.06, 1.6, 2.3], [5.06, 4.09, 2.64], [5.05, 6.68, 3.0], [6.32, 10.98, 3.09], [6.33, 0.15, 3.82], [5.06, 9.14, 4.16], [6.32, 2.56, 4.26], [6.3, 4.99, 4.62], [5.07, 11.64, 5.17], [6.31, 7.34, 5.26], [5.06, 0.91, 5.83], [6.33, 9.84, 6.24], [5.03, 3.31, 6.27], [5.0, 5.7, 6.7], [6.33, 12.37, 7.26], [5.03, 8.07, 7.31], [6.31, 1.6, 7.89], [6.29, 4.04, 8.26], [5.06, 10.55, 8.3], [6.23, 6.43, 8.68], [6.35, 8.71, 9.38], [5.05, 13.03, 9.48], [5.03, 2.5, 9.85], [4.99, 4.98, 10.19], [6.31, 10.98, 10.43], [6.28, 6.9, 11.08], [6.31, 1.07, 11.47], [5.04, 8.97, 11.5], [6.29, 3.62, 11.78], [5.05, 12.14, 12.18], [5.03, 5.57, 12.78], [6.31, 10.17, 13.16], [5.04, 2.39, 13.46], [6.31, 7.63, 13.47], [6.31, 0.31, 13.87], [6.31, 4.4, 14.51], [5.04, 11.52, 14.75], [5.05, 9.04, 15.1], [5.04, 6.45, 15.47], [6.3, 2.14, 15.58], [6.3, 12.98, 16.29], [5.04, 3.98, 16.65], [6.31, 10.58, 16.71], [6.31, 8.15, 17.07], [5.04, 1.49, 17.65], [6.31, 5.79, 17.71], [5.04, 12.22, 18.3], [6.31, 3.27, 18.72], [5.05, 9.84, 18.72], [5.05, 7.46, 19.14], [6.31, 0.75, 19.73], [5.06, 5.04, 19.79], [6.32, 11.53, 20.36], [6.32, 9.1, 20.72], [5.05, 2.56, 20.79], [6.33, 6.69, 21.14], [6.32, 4.4, 21.88], [5.05, 0.1, 21.96], [5.06, 10.65, 22.33], [5.06, 8.15, 22.68], [6.32, 2.14, 22.93], [1.31, 8.67, 9.33]]}, "notes_on_the_results": {"doubts": ["For Si as an interstitial, or on a site beside an interstitial Cu atom, at the boundary: its highest hop along [55-2] moves 5 atoms at once, by 8.0 Å in all, in a cell only 7.6 Å wide, so its barrier may depend on that width."]}, "run_times": ["search for forms and paths on the learned potential PET-MAD, 21 runs (107 to 217 atoms): 1 to 3,763 s each on 8 vCPUs (AMD EPYC, AMD EPYC 9755).", "search for forms and paths on the learned potential PET-MAD, 3 runs (215 to 217 atoms): 58 to 11,221 s each on 16 vCPUs (AMD EPYC 9755).", "force constants on the learned potential PET-MAD, from which DFT's optimiser starts, 29 runs (215 to 217 atoms): 89 to 571 s each on 8 vCPUs (AMD EPYC 9755).", "r²SCAN relaxations of forms, paths and saddles in the DFT code, 33 runs (215 to 217 atoms): 9 to 90 s each on one H100.", "r²SCAN single point, with a search for lower electronic states, in the DFT code, 23 runs (215 to 217 atoms): 59 to 83 s each on one H100.", "PBEsol stresses of the perfect crystal, for its lattice, in the DFT code (1 atoms): 4 s on 16 vCPUs (AMD EPYC).", "PBEsol single point, with a search for lower electronic states, in the DFT code, 12 runs (215 to 217 atoms): 27 to 33 s each on one H100.", "RPBE stresses of the perfect crystal, for its lattice, in the DFT code (1 atoms): 5 s on 16 vCPUs (AMD EPYC).", "RPBE single point, with a search for lower electronic states, in the DFT code, 12 runs (215 to 217 atoms): 28 to 31 s each on one H100.", "r²SCAN single point, with a search for lower electronic states, in the DFT code, 6 runs (107 to 216 atoms): 30 to 52 s each on one H200.", "PBEsol single point, with a search for lower electronic states, in the DFT code (216 atoms): 29 s on one H200.", "RPBE single point, with a search for lower electronic states, in the DFT code (216 atoms): 28 s on one H200.", "r²SCAN relaxations of forms, paths and saddles in the DFT code, 5 runs (107 to 108 atoms): 242 to 568 s each on 8 vCPUs (AMD EPYC, Intel Xeon).", "PBEsol single point, with a search for lower electronic states, in the DFT code, 5 runs (107 to 108 atoms): 311 to 605 s each on 8 vCPUs (AMD EPYC, Intel Xeon).", "RPBE single point, with a search for lower electronic states, in the DFT code, 5 runs (107 to 108 atoms): 339 to 707 s each on 8 vCPUs (AMD EPYC, Intel Xeon).", "r²SCAN single point, with a search for lower electronic states, in the DFT code (108 atoms): 371 s on 16 vCPUs (AMD EPYC)."]}